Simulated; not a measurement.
{"material": "amorphous SiO₂/largely crystalline HfO₂ with an oxide layer of Hg, at 3.6×10¹⁴ cations/cm²", "family": "thinner and thicker dipole layers between amorphous silica and largely crystalline hafnia", "design": {"dopant": "Hg", "codopant": null, "share": 50, "cations": 4}, "added_cations_1e14_per_cm2": {"Hg": 3.63}, "method": "Learned potentials made this structure. NEP89 quenched the two films, and PET-MAD relaxed them, and then, with every mass set to 25 u, melted the middle of the stack at 5000 K, held it at 3200 K for 4.5 ps, cooled it to 1400 K in 9 ps and then to 100 K, and relaxed it. r²SCAN at 500 eV (PAW, Γ point, dipole correction) then relaxed it for up to 12 steps, towards 0.12 eV/Å. Atoms tagged 0 stayed where the potentials put them, and those tagged 2 moved as one body. The undoped stacks' and crystalline oxides' values were calculated beforehand in the DFT code, with the same PAW files. A threshold shift is the vacuum step of a blank, which is the same stack with a layer of HfO₂, less this stack's. The blank's layer has as many cations as this one. What HSE06 adds to the blank is taken from a blank with eight. No cell was tested for whether bonds still join the silica to the hafnia.", "check_against_measurements": "At this dose the method failed its check. With La, Al and Y, mean shifts from the blank were 0.165 V off, where predicting no shift gives 0.166, though the three came out in the measured order. From the stack with no layer, which wasn't the check's zero, they were 0.05 V off. The measured values were interpolated or scaled from other doses, and the other elements and quantities are unchecked at this one. No measured shift was compared for Hg.", "limits": "There is no silicon channel, gate metal or fixed charge, and the layer was put at the interface by hand. The potentials have no explicit long-range electrostatics. PET-MAD's energies favour large dipoles more than r²SCAN's do, so it probably exaggerates differences between layers. The slab's free faces can set its gap. The melt's height is fixed by an assumed volume for each oxide, which the added thickness mostly repeats.", "note": "This is one small glass. Its step scatters from glass to glass by 0.6 to 1.2 V, depending on the layer, so only the mean of many is a prediction. A state's shares are as the DFT code divides it among the atoms, and another division would give other shares.", "zero_of_the_shifts": "The blank only adds HfO₂ to HfO₂, which should shift nothing, yet its vacuum step lies 0.21 ± 0.05 V from that of the stack with no layer, for an unknown cause. So the zero of these shifts is unsure by about that much, and those from the blank were mostly more negative than the measured ones.", "threshold_shift_of_all_cells_V": {"mean": -0.625, "standard_error": 0.087, "cells": 96, "mean_from_the_stack_with_no_layer": -0.365}, "left_out_of_the_mean_because": "the gap was under 0.2 eV", "r2SCAN": {"vacuum_step_hafnia_less_silica_eV": -0.775, "slab_gap_eV": 0.026, "highest_filled_state_shares": {"O": 0.95, "Si": 0.0, "Hf": 0.04, "Hg": 0.0}, "lowest_empty_state_shares": {"O": 0.93, "Si": 0.0, "Hf": 0.03, "Hg": 0.04}, "threshold_shift_V": -0.211, "largest_force_left_eV_per_angstrom": 1.306, "dopants": {"Hg": {"effective_coordination_number": 2.82, "oxygen_bond_angstrom": 2.223, "share_of_its_oxygens_on_Si": 0.42, "share_of_its_oxygens_on_Hf": 0.75}}, "Si_O_Si_bridges": 40, "oxygens_on_one_Si": 16, "O_O_bonds": 0}, "structure_from_the_learned_potentials": {"cell_angstrom": [10.5, 10.5, 28.0], "elements": "O O Si O O O O O O Si Si O Si Si Si O O O Si O O O Si O O O Si Si O O Si O O O Si O Si O O Si O O O O O Si O Si O Si Si O O Si Si Si O O O O O Si O O O O Si Si O O O O Hf Hf O Hf O O Hf O Hf O O Hf Hf O Hf O Hf O O O O O O Hf O O O O O Hf O Hf O O Hf Hf O O Hf O O O O O O O O O Hf O O O O Hf O O Hf Hf Hf O O Hf O Hf Hf O O O O O Hf O O Hg Hg O Hg O Hg O", "tags": "10000100011111010100010000011110100100011101110110011100100100010010101011121212111122212122221111112211112121212221212212112212111122222222112211111111", "positions_angstrom": [[5.247, 4.35, 10.216], [2.27, 1.735, 8.435], [4.449, 5.534, 6.237], [8.019, 7.15, 5.244], [8.524, 3.012, 6.469], [10.319, 5.291, 10.47], [5.318, 6.712, 5.496], [0.569, 9.319, 8.685], [6.514, 10.289, 7.735], [3.116, 0.816, 9.545], [2.823, 6.646, 12.226], [5.778, 8.816, 9.776], [10.131, 3.612, 15.614], [2.561, 8.708, 14.391], [6.81, 8.898, 8.552], [9.802, 2.015, 15.348], [5.598, 1.404, 5.872], [8.346, 8.983, 9.155], [6.651, 0.181, 6.137], [6.735, 7.722, 7.442], [9.37, 0.597, 7.888], [3.698, 9.877, 14.377], [8.494, 4.187, 7.582], [1.124, 5.967, 8.36], [9.398, 8.479, 6.935], [2.342, 7.92, 7.213], [1.857, 1.486, 6.847], [9.624, 3.839, 10.207], [4.643, 0.783, 10.131], [9.272, 10.284, 13.987], [5.219, 9.626, 13.841], [7.057, 4.287, 8.282], [1.731, 2.796, 12.749], [2.818, 5.676, 6.143], [5.484, 4.293, 8.627], [2.242, 1.271, 10.817], [4.62, 2.615, 6.37], [8.17, 0.663, 5.7], [8.886, 5.684, 7.165], [3.049, 7.17, 17.002], [2.324, 5.563, 13.291], [6.596, 5.141, 12.394], [1.88, 10.378, 6.615], [4.35, 6.31, 11.766], [10.441, 2.602, 10.844], [1.346, 5.484, 9.924], [4.791, 5.529, 7.832], [1.537, 2.685, 11.182], [7.07, 0.215, 10.986], [1.972, 9.331, 7.848], [1.638, 6.504, 6.893], [8.159, 4.053, 10.769], [1.5, 0.626, 16.558], [5.107, 4.876, 11.792], [9.27, 1.555, 6.565], [6.573, 7.714, 5.822], [2.014, 6.651, 10.787], [0.367, 1.914, 6.288], [4.869, 4.063, 5.637], [5.07, 9.516, 12.201], [4.868, 2.918, 7.971], [9.285, 6.987, 6.283], [3.149, 9.836, 8.84], [4.431, 3.81, 12.773], [9.59, 3.572, 8.61], [6.321, 9.27, 5.35], [5.595, 10.106, 10.806], [9.541, 9.507, 8.191], [2.606, 8.096, 12.875], [3.066, 2.214, 6.05], [2.035, 4.016, 10.266], [0.346, 6.641, 5.892], [5.455, 2.586, 16.665], [7.892, 1.167, 14.57], [9.81, 0.634, 19.117], [3.021, 0.747, 21.218], [6.562, 3.937, 17.825], [8.271, 9.839, 20.74], [4.86, 9.894, 18.499], [6.52, 7.434, 22.753], [10.369, 10.386, 15.813], [6.132, 0.382, 14.221], [9.933, 5.837, 19.13], [7.317, 4.244, 14.135], [10.02, 5.995, 21.23], [3.017, 4.621, 22.703], [8.274, 3.33, 22.326], [5.934, 8.297, 14.46], [4.772, 8.582, 22.324], [1.21, 3.837, 15.377], [1.272, 7.111, 20.937], [4.769, 1.866, 20.933], [4.771, 7.113, 20.935], [3.019, 9.871, 22.686], [6.553, 6.026, 19.183], [8.372, 10.12, 18.375], [4.713, 0.794, 17.078], [8.264, 0.318, 16.52], [9.192, 4.53, 14.606], [4.47, 6.311, 17.145], [10.019, 7.433, 22.752], [3.021, 5.994, 21.23], [3.078, 0.571, 19.084], [1.13, 4.951, 18.495], [3.232, 8.467, 18.002], [6.562, 0.415, 19.089], [6.52, 5.997, 21.227], [2.748, 3.79, 14.074], [10.025, 2.181, 22.746], [7.755, 2.52, 13.144], [8.271, 8.585, 22.324], [7.879, 6.578, 16.815], [8.276, 4.589, 20.747], [1.275, 1.865, 20.928], [1.266, 9.837, 20.739], [7.047, 2.778, 15.523], [6.523, 9.877, 22.696], [2.992, 5.63, 19.196], [4.776, 9.838, 20.74], [10.026, 4.623, 22.704], [2.702, 1.808, 17.527], [3.021, 2.177, 22.753], [3.8, 2.863, 15.601], [9.929, 9.088, 17.348], [4.766, 4.587, 20.747], [4.77, 3.33, 22.328], [1.443, 3.066, 18.256], [6.521, 4.624, 22.698], [4.886, 4.97, 18.698], [6.122, 7.151, 16.093], [8.198, 5.209, 18.134], [9.744, 4.195, 17.125], [8.269, 7.114, 20.935], [10.023, 0.746, 21.22], [6.521, 2.184, 22.749], [1.271, 8.581, 22.324], [6.521, 0.748, 21.221], [3.023, 7.431, 22.756], [10.02, 9.875, 22.695], [8.272, 1.865, 20.933], [6.059, 5.369, 15.16], [1.068, 9.131, 14.759], [1.274, 3.33, 22.326], [1.271, 4.586, 20.744], [6.066, 8.663, 17.543], [1.187, 9.253, 18.581], [9.036, 8.604, 12.865], [4.168, 3.22, 18.146], [7.378, 2.171, 10.928], [3.185, 7.626, 15.446], [8.245, 6.46, 11.785], [1.685, 6.349, 17.153]]}, "structure_after_r2SCAN": {"cell_angstrom": [10.5, 10.5, 28.0], "elements": "O O Si O O O O O O Si Si O Si Si Si O O O Si O O O Si O O O Si Si O O Si O O O Si O Si O O Si O O O O O Si O Si O Si Si O O Si Si Si O O O O O Si O O O O Si Si O O O O Hf Hf O Hf O O Hf O Hf O O Hf Hf O Hf O Hf O O O O O O Hf O O O O O Hf O Hf O O Hf Hf O O Hf O O O O O O O O O Hf O O O O Hf O O Hf Hf Hf O O Hf O Hf Hf O O O O O Hf O O Hg Hg O Hg O Hg O", "tags": "10000100011111010100010000011110100100011101110110011100100100010010101011121212111122212122221111112211112121212221212212112212111122222222112211111111", "positions_angstrom": [[5.191, 4.481, 10.212], [2.27, 1.735, 8.435], [4.449, 5.534, 6.237], [8.019, 7.15, 5.244], [8.524, 3.012, 6.469], [10.214, 5.332, 10.451], [5.318, 6.712, 5.496], [0.569, 9.319, 8.685], [6.514, 10.289, 7.735], [3.109, 0.825, 9.541], [2.655, 6.942, 12.118], [5.793, 8.835, 9.796], [9.848, 4.006, 15.531], [2.177, 9.189, 14.068], [6.81, 8.898, 8.552], [9.381, 2.401, 15.392], [5.598, 1.404, 5.872], [8.342, 8.995, 9.161], [6.651, 0.181, 6.137], [6.735, 7.722, 7.442], [9.37, 0.597, 7.888], [3.319, 10.338, 14.077], [8.494, 4.187, 7.582], [1.124, 5.967, 8.36], [9.398, 8.479, 6.935], [2.342, 7.92, 7.213], [1.857, 1.486, 6.847], [9.567, 3.842, 10.211], [4.65, 0.813, 10.089], [8.662, 10.667, 14.042], [4.864, 10.069, 13.711], [7.057, 4.287, 8.282], [1.867, 2.955, 12.721], [2.818, 5.676, 6.143], [5.484, 4.293, 8.627], [2.251, 1.359, 10.805], [4.62, 2.615, 6.37], [8.17, 0.663, 5.7], [8.886, 5.684, 7.165], [2.623, 7.727, 16.772], [2.233, 5.918, 13.268], [6.569, 5.714, 12.163], [1.88, 10.378, 6.615], [4.158, 6.608, 11.574], [10.442, 2.684, 10.928], [1.256, 5.553, 9.923], [4.791, 5.529, 7.832], [1.554, 2.776, 11.18], [7.026, 0.218, 11.104], [1.972, 9.331, 7.848], [1.638, 6.504, 6.893], [8.088, 4.038, 10.74], [1.206, 1.007, 16.436], [5.076, 5.263, 11.678], [9.27, 1.555, 6.565], [6.573, 7.714, 5.822], [1.783, 6.811, 10.746], [0.367, 1.914, 6.288], [4.869, 4.063, 5.637], [4.898, 9.587, 12.162], [4.868, 2.918, 7.971], [9.285, 6.987, 6.283], [3.149, 9.836, 8.84], [4.561, 4.339, 12.93], [9.59, 3.572, 8.61], [6.321, 9.27, 5.35], [5.548, 10.129, 10.797], [9.541, 9.507, 8.191], [2.325, 8.433, 12.641], [3.066, 2.214, 6.05], [1.99, 4.119, 10.263], [0.346, 6.641, 5.892], [5.466, 2.69, 16.966], [7.366, 1.683, 14.486], [9.273, 1.214, 18.904], [2.527, 1.392, 21.028], [6.33, 4.311, 17.878], [7.777, 10.483, 20.549], [4.308, 10.416, 18.395], [6.026, 8.078, 22.562], [10.082, 10.908, 15.518], [5.707, 0.903, 13.837], [9.52, 6.447, 18.969], [6.913, 4.757, 13.985], [9.526, 6.639, 21.039], [2.523, 5.265, 22.513], [7.78, 3.974, 22.135], [5.524, 8.962, 14.688], [4.278, 9.226, 22.133], [0.943, 4.043, 15.206], [0.778, 7.755, 20.747], [4.275, 2.51, 20.742], [4.277, 7.757, 20.744], [2.525, 10.516, 22.496], [6.045, 6.574, 18.936], [7.678, 10.684, 18.202], [4.153, 1.091, 16.826], [7.271, 1.169, 16.538], [8.836, 4.875, 14.553], [4.081, 6.901, 16.94], [9.525, 8.077, 22.562], [2.527, 6.638, 21.039], [2.623, 1.168, 18.902], [0.714, 5.528, 18.326], [2.82, 9.037, 17.754], [6.005, 1.282, 18.909], [6.026, 6.642, 21.036], [2.662, 4.154, 14.028], [9.531, 2.825, 22.556], [7.491, 2.996, 13.076], [7.777, 9.229, 22.134], [7.636, 7.135, 16.842], [7.782, 5.234, 20.556], [0.781, 2.509, 20.737], [0.772, 10.481, 20.549], [6.383, 3.359, 15.305], [6.029, 10.521, 22.505], [2.583, 6.189, 18.992], [4.282, 10.482, 20.55], [9.532, 5.267, 22.513], [2.389, 2.422, 17.216], [2.527, 2.822, 22.562], [3.687, 3.443, 15.614], [9.305, 9.86, 17.07], [4.272, 5.231, 20.556], [4.276, 3.974, 22.137], [1.186, 3.686, 18.062], [6.027, 5.268, 22.507], [4.417, 5.419, 18.499], [5.858, 7.788, 16.235], [7.814, 5.686, 18.144], [9.46, 4.699, 17.015], [7.775, 7.758, 20.745], [9.529, 1.39, 21.029], [6.027, 2.828, 22.558], [0.777, 9.225, 22.134], [6.027, 1.392, 21.03], [2.529, 8.075, 22.565], [9.526, 10.519, 22.504], [7.778, 2.509, 20.742], [6.055, 6.209, 15.093], [0.693, 9.741, 14.332], [0.78, 3.974, 22.135], [0.777, 5.23, 20.554], [5.958, 9.336, 17.765], [0.693, 10.194, 18.362], [8.72, 9.073, 12.735], [3.945, 3.545, 18.142], [7.356, 2.164, 10.926], [2.643, 8.169, 15.224], [8.544, 6.796, 11.625], [1.287, 6.865, 16.956]]}, "run_times": ["melt and quench of 2 cells with the learned potential PET-MAD, 64 runs (152 atoms): 1,968 to 5,319 s each on 4 vCPUs (AMD EPYC, Intel Xeon).", "r²SCAN relaxation, 122 runs (152 atoms): 125 to 1,780 s each on 16 vCPUs (AMD EPYC, Intel Xeon).", "HSE06 single point, 4 runs (152 atoms): 335 to 426 s each on 16 vCPUs (AMD EPYC)."]}